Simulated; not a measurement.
{"formula": "LaYGa2", "space_group": "P4/mmm", "property": "plasma frequency and Fermi velocity", "method": {"name": "r²SCAN", "program": "The DFT code and BoltzTraP2 26.3.1", "known_error": "In our tests on 28 metals, its plasma frequencies missed the measured ones by 13% in the median and were mostly too high, most of all in the magnets Fe and FeSn, at 1.7 and 2.6 times the measured."}, "notes": ["BoltzTraP2 interpolated the bands from 195 irreducible k-points. The sums over the Fermi surface are at 300 K, without spin–orbit coupling. The plasma frequency is Drude's, unscreened. All electrons are taken to have one mean free path λ, which isn't calculated. Correlations that make electrons heavier are left out."], "caution": "The crystal's structure or ground state is in some doubt; see the notes after the results.", "structure": {"cell": {"a": 3.673, "c": 7.316}, "sites": [["La", "1a", 0, 0, 0], ["Y", "1b", 0, 0, 0.5], ["Ga", "2h", 0.5, 0.5, 0.2747]], "relaxed_in": "r²SCAN", "starting_structure": "a calculated one from the Alexandria database"}, "values": {"plasma_frequency_eV": 3.91, "rms_fermi_velocity_1e5_m_per_s": 5.5, "resistivity_times_mean_free_path_1e-16_ohm_m2": 19.8, "lowest_plasma_frequency_eV": 3.02, "highest_plasma_frequency_eV": 4.29, "resistivity_times_mean_free_path_along_best_axis_1e-16_ohm_m2": 17.0, "resistivity_times_mean_free_path_along_worst_axis_1e-16_ohm_m2": 29.6}, "ground_state": {"method": "r²SCAN", "program": "dft", "energy_above_hull_meV_per_atom": 80, "magnetic_order": "none"}, "notes_on_the_results": {"notes": ["The plasma frequency is 4.29 eV in the ab plane and 3.02 along c, with a root mean square of 3.91. On their own k-mesh, these sums have 0.48 states per eV and atom at the Fermi level.", "The resistivity times λ is 17.0 × 10⁻¹⁶ Ω m² in the ab plane and 29.6 along c, with a harmonic mean of 19.8.", "The remaining notes are on the crystal's structure and ground state.", "Another structure of this formula, one from OQMD in space group Amm2, lies 60 meV per atom below the crystal."]}, "run_times": {"this_property": ["r²SCAN single point with band energies, 3 runs (4 atoms, 432 k-points): from 9 s (bands at 90 k-points) to 12 s (bands at 320 k-points) on 4 vCPUs (AMD EPYC), summing to 32 s.", "BoltzTraP2, band interpolation and Boltzmann transport, 2 runs (4 atoms, 5 bands): 7 s (195 irreducible k-points) and 8 s (90 irreducible k-points) on 4 vCPUs (AMD EPYC).", "Together these used 3.1 vCPU-minutes."]}}